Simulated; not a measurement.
{"formula": "UNCl", "space_group": "C2/m", "property": "band gap", "method": {"name": "HSE06, without phonons or spin–orbit coupling", "program": "dft", "known_error": "We have no test on such magnets, and in our tests on four magnetic dioxides of actinides HSE06 missed the measured gap by 0.3 eV on average."}, "notes": ["The least direct gap is taken within one spin.", "HSE06's band edges were sought on its k-mesh, at points where the ground state's bands lie at or near their edges, and where its own levels pointed to a narrower gap. So a place that symmetry doesn't fix is usually taken from those bands, and is only rough.", "HSE06 with spin–orbit coupling isn't set up here for magnets.", "Spin–orbit coupling, which is left out, splits a partly filled f shell, and may change this gap markedly.", "Coordinates of k are in the reciprocal axes of the conventional cell.", "The remaining notes are on the crystal's structure and ground state.", "A partly filled 5f shell has several states in r²SCAN, and a calculation can end in one that is up to 0.1 eV per atom above the lowest, with another gap and another ranking of the magnetic orders. In our tests against measurement, r²SCAN bound U₂N₃ too strongly, by 0.12 to 0.15 eV per atom, though it had UN's formation energy right.", "The ground state's moments on uranium are the spins alone, without the orbital moments that spin–orbit coupling brings. The real moments on uranium, and their order, may be quite different, or they may vanish.", "r²SCAN+rVV10 can give a metal moments that are too large, or that the real one lacks, and can choose the wrong order."], "caution": "Some of these results are doubtful; see the notes after them.", "values": {"band_gap_eV": 1.29, "gap_type": "indirect", "valence_top_at": "Γ", "conduction_bottom_at": "near k = (1, 0.32, 0)", "least_direct_gap_eV": 1.37, "least_direct_gap_at": "near k = (1, 0.32, 0)", "band_gap_with_spin_orbit_eV": null}, "structure": {"cell": {"a": 6.584, "b": 3.814, "c": 9.753, "beta": 102.94}, "sites": [["U", "4i", 0.1155, 0, 0.3503], ["N", "4i", 0.1991, 0, 0.5929], ["Cl", "4i", 0.3834, 0, 0.152]], "relaxed_in": "r²SCAN+rVV10", "starting_structure": "a calculated one from the Alexandria database"}, "ground_state": {"method": "r²SCAN+rVV10", "program": "dft", "energy_above_hull_meV_per_atom": 41, "band_gap_eV": 0.0, "band_gap_with_spin_orbit_eV": 0.0, "magnetic_order": "ferromagnetic", "kind_of_order_is_decided_in_this_method": false}, "notes_on_the_results": {"notes": ["Both edges belong to the majority spin.", "HSE06's state is the lower of two that were found with the d or f orbitals filled differently, by 3 meV per atom.", "The structure was relaxed as a metal's, since r²SCAN+rVV10 leaves it no gap.", "The remaining notes are on the crystal's structure and ground state.", "The crystal's relaxation moved far from the starting structure.", "The crystal's structure is within 0.1 Å of space group R-3m.", "The crystal lies 41 meV per atom above another structure of this formula, a measured one (COD 1537496) in space group P4/nmm.", "The magnetic order is undecided, since the lowest states are too close to rank with confidence.", "r²SCAN puts the filled 5f levels of uranium too high and the empty ones too low, which can close a gap, and then makes its magnetic order unreliable. Such salts are usually insulators, so the real crystal may well have a gap."]}, "run_times": {"this_property": ["HSE06 single point with band energies, 2 runs (6 atoms, 144 k-points, bands at 14 k-points, spin-polarised): 6.6 to 10 min each on 16 vCPUs (Intel Xeon).", "PBEsol+U single point, 2 runs (6 atoms, 30 k-points, spin-polarised): 16 to 56 s each on 4 vCPUs (Intel Xeon).", "PBEsol+U search for the lowest filling of the orbitals (6 atoms, 30 k-points, spin-polarised, light settings): 3.0 min on 4 vCPUs (Intel Xeon).", "Together these used 4.8 vCPU-hours."]}}